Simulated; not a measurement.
{"formula": "Rh2As", "space_group": "Fm-3m", "property": "pair of antisites", "of": {"defect": "As and Rh on each other's sites", "charge": 0}, "method": {"name": "r²SCAN supercell, relaxed in a fixed cell", "program": "dft", "known_error": "It wasn't checked against measurement; in our tests larger cells changed it by up to 0.52 eV, and may change it by more where the two atoms aren't neighbours or leave their sites."}, "notes": ["Two nearby atoms of unlike elements, from among As and Rh, were exchanged in a supercell of 48 atoms that repeats every 9.9 Å, and all atoms were relaxed in the fixed cell."], "structure": {"cell": {"a": 5.692}, "sites": [["Rh", "8c", 0.25, 0.25, 0.25], ["As", "4a", 0, 0, 0]], "relaxed_in": "r²SCAN", "starting_structure": "a calculated one from the Materials Project"}, "values": {"energy_to_exchange_two_nearby_atoms_eV": 5.13}, "ground_state": {"method": "r²SCAN", "program": "dft", "energy_above_hull_meV_per_atom": 0, "magnetic_order": "none"}, "notes_on_the_results": {"notes": ["The pair is As–Rh (2.46 Å), whose exchange takes 5.13 eV.", "The mean distance to the atoms that were nearest to each site goes from 2.46 to 2.51 Å with Rh on As's site (7 Rh and 1 As, which end at 2.35 to 2.60 Å) and from 2.46 to 2.63 Å with As on Rh's site (1 Rh and 3 As, which end at 2.35 to 2.73 Å).", "The final run's finer k-points raised the swap's energy by 0.26 eV, which is included. A learned potential (PET-OMat) gave DFT its first guess, and found no other low minimum by pushing the atoms around this pair, leaving aside any in which it goes back."]}, "run_times": {"this_property": ["The learned potential PET-OMat, relaxations of a supercell with an antisite pair (48 atoms, 1 defect position): 32 s on 16 vCPUs (AMD EPYC).", "r²SCAN relaxation in a fixed cell, 2 runs (48 atoms, 3×3×3 k-mesh): 36 s (4 steps) and 52 s (5 steps) on 16 vCPUs (AMD EPYC).", "r²SCAN single point, 3 runs (48 atoms): from 54 s (3×3×3 k-mesh, spin-polarised) to 86 s (6×6×6 k-mesh) on 16 vCPUs (AMD EPYC), summing to 3.2 min.", "r²SCAN single point, 2 runs (3 atoms): 4 s (432 k-points) and 7 s (3,456 k-points) on 4 vCPUs (AMD EPYC).", "Together these used 84 vCPU-minutes.", "Its runs, timed or not, include those on the perfect crystal."]}}